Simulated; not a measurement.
{"formula": "TiVMo4", "space_group": "P4/mmm", "property": "orbital make-up of the electronic states", "method": {"name": "r²SCAN, with Löwdin's projections of the states", "program": "our DFT code", "known_error": "In our tests on 61 crystals, our DFT code and VASP agreed within 0.05 eV on a centre and 1 point on a share nine times in ten, but another choice of orbitals often changes a share by 10 to 60% of itself, and typically moves a centre by 0.1 eV, or by 0.3 for an early metal's d and 0.7 for a metal's p."}, "notes": ["Our DFT code projects the states on free atoms' orbitals, made orthogonal by Löwdin's method, and our own script averages over energy, so counts and shares are approximate.", "A shell's centre is the mean energy of the middle 80% of its filled states, over all its element's atoms, and its marks are the means around their 10% and 90% points. Its count includes its share of the bonds, so a formally empty shell has one too.", "Energies are from the Fermi level, and states are counted down to −17 eV. A shell may have gaps between its marks, so its centre is a mean and needn't be a level. Weight in a distant band can pull a mark far out, and the centre too.", "Densities of states are of both spins, and are converged to about 5%, except beside narrow peaks and in dips. Those at the Fermi level are averaged over about 0.1 eV, so beside a steep edge they take in its tail.", "The rest of the states lies in shells that aren't named, such as most elements' outer s, or in no orbital, as between the atoms. Most metals' empty p shells aren't projected on, so their neighbours' counts and shares take in part of that weight."], "values": {"filled_shells": {"Ti 3d": {"electrons_per_atom": 2.8, "centre_eV": -1.51, "lower_mark_eV": -3.4, "upper_mark_eV": -0.3}, "V 3d": {"electrons_per_atom": 3.8, "centre_eV": -1.74, "lower_mark_eV": -3.6, "upper_mark_eV": -0.4}, "Mo 4d": {"electrons_per_atom": 5.3, "centre_eV": -2.25, "lower_mark_eV": -4.0, "upper_mark_eV": -0.6}}, "states_at_the_fermi_level_per_eV_per_atom": 0.63, "mean_states_per_eV_per_atom_in_ranges_from_the_fermi_level": {"−1.5 to 0 eV": 1.24, "−0.3 to 0 eV": 0.81, "0 to 0.3 eV": 0.55, "0 to 1.5 eV": 0.6}, "shares_at_the_fermi_level_percent": {"Mo 4d": 42, "V 3d": 20, "Ti 3d": 19, "the rest": 19}, "states_at_the_fermi_level_per_eV_per_atom_of_its_element": {"Ti 3d": 0.71, "V 3d": 0.73, "Mo 4d": 0.4}}, "structure": {"cell": {"a": 3.11, "c": 9.427}, "sites": [["Ti", "1a", 0, 0, 0], ["V", "1d", 0.5, 0.5, 0.5], ["Mo", "2g", 0, 0, 0.3362], ["Mo", "2h", 0.5, 0.5, 0.1749]], "relaxed_in": "r²SCAN", "starting_structure": "a calculated one from the Alexandria database"}, "ground_state": {"method": "r²SCAN", "program": "our DFT code", "energy_above_hull_meV_per_atom": 11, "magnetic_order": "none"}, "notes_on_the_results": {"notes": ["Within 1.5 eV of the Fermi level the density of states, per eV and atom and averaged over about 0.1 eV, is highest (1.55) at −0.75 eV. Within 1.5 eV of the Fermi level it is lowest (0.45) at +0.40 eV."]}, "run_times": {"this_property": ["Our DFT code, r²SCAN single point with density of states (6 atoms, 484 k-points, 3,087-point k-mesh for the density of states): 40 s on 4 vCPUs (Intel Xeon)."]}}